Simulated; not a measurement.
{"formula": "GaSe0.625S0.375", "space_group": "P6_3/mmc", "property": "random alloy", "of": {"alloy": "GaSe1-xSx", "x": 0.375}, "method": {"name": "r²SCAN+rVV10 on a special quasirandom cell of 96 atoms, at 0 K and without the entropy of mixing; the gap is HSE06's without spin–orbit coupling, self-consistent on one k-point, plus what a dense mesh adds in the end members, and with degenerate band edges averaged", "program": "The DFT code, and icet 4.0 for the arrangement", "known_error": "In our tests on 150 semiconductors to which it gave 1 to 4 eV, HSE06 missed the measured gap by 0.3 eV on average, and was up to about 1 eV too narrow in ionic ones; in 15 alloys, mostly of tetrahedral semiconductors, its bowing was 0.2 eV off on average."}, "notes": ["The gap with spin–orbit coupling is HSE06's, less the 0.02 eV that the coupling takes from the end members' gaps in r²SCAN+rVV10, in proportion.", "The distances are means over each shared site's 3 nearest atoms.", "The formation energy is relative to α-Ga, trigonal Se and orthorhombic S₈."], "structure": {"cell": {"a": 3.687, "c": 15.979}, "sites": [["Ga", "4f", "1/3", "2/3", 0.1739], [{"Se": 0.625, "S": 0.375}, "4f", "1/3", "2/3", 0.6034]], "relaxed_in": "r²SCAN+rVV10", "starting_structure": "one between the relaxed GaSe and GaS, both begun in the structure of GaSe, which is a measured one from the Crystallography Open Database"}, "values": {"band_gap_eV": 2.1, "band_gap_with_spin_orbit_eV": 2.08, "gap_type": "indirect", "valence_top_at": "Γ", "conduction_bottom_at": "M", "least_direct_gap_eV": 2.2, "gaps_to_the_conduction_edge_at_other_points_eV": {"K": 2.28}, "bowing_at_this_x_eV": -0.01, "end_members_gaps_in_this_structure_eV": {"GaSe": 1.88, "GaS": 2.33}, "mixing_energy_meV_per_atom": 4.4, "interaction_parameter_eV_per_shared_site": 0.037, "formation_energy_eV_per_atom": -0.709, "density_g_per_cm3": 4.63, "volume_Å3_per_atom": 23.52, "volume_above_vegards_law_percent": 0.4, "mean_nearest_neighbour_distances_Å": {"Ga–Se": 2.45, "Ga–S": 2.34}}, "ground_state": {"method": "r²SCAN+rVV10", "program": "dft", "energy_above_hull_meV_per_atom": 4}, "notes_on_the_results": {"notes": ["The bowing is of the gap from Γ to M, which is 1.96 eV in GaSe and 2.33 in GaS.", "The structure is the supercell's average, in GaSe's symmetry, and the atoms lie up to 0.13 Å from its sites. A learned potential took the relaxation's first steps, and DFT finished it."]}, "run_times": {"this_property": ["r²SCAN+rVV10 single point (8 atoms, 72 k-points, spin-polarised): 16 s on 4 vCPUs (Intel Xeon Platinum 8259CL).", "r²SCAN+rVV10 relaxation, 2 runs (8 atoms): 11 s (72 k-points, 7 steps) and 13 s (300 k-points, 5 steps) on 4 vCPUs.", "r²SCAN+rVV10 single point with band energies, 2 runs (8 atoms, 72 k-points): 7 s (bands at 8 k-points) and 14 s (bands at 56 k-points) on 4 vCPUs (Intel Xeon).", "The learned potential PET-MAD, first guess at the structure, which DFT may not use (8 atoms): 9 s on 4 vCPUs (AMD EPYC).", "r²SCAN+rVV10 single point, 3 runs (8 atoms): from 9 s (98 k-points, spin-polarised) to 15 s (96 k-points) on 4 vCPUs (AMD EPYC), summing to 34 s.", "r²SCAN+rVV10 relaxation (8 atoms, 98 k-points, 7 steps): 11 s on 4 vCPUs (AMD EPYC).", "r²SCAN+rVV10 relaxation, 2 runs: 6 s (8 atoms, 363 k-points, 5 steps) and 2.9 min (96 atoms, 2×2×2 k-mesh, 8 steps) on 16 vCPUs (AMD EPYC).", "r²SCAN+rVV10 single point with band energies, 4 runs (8 atoms): from 4 s (98 k-points, bands at 8 k-points) to 9 s (98 k-points, bands at 53 k-points) on 4 vCPUs (AMD EPYC), summing to 25 s.", "r²SCAN+rVV10 single point with band energies (96 atoms, 1 k-point, bands at 4 k-points): 42 s on 16 vCPUs (AMD EPYC).", "The learned potential PET-MAD, relaxations of the shaken end members, with the choice of their supercell (96 atoms): 52 s on 4 vCPUs (AMD EPYC).", "HSE06 single point with band energies, 4 runs (8 atoms, bands at 3 k-points): from 17 s to 31 s (both of those: 98 k-points) on 16 vCPUs (AMD EPYC), summing to 90 s.", "icet and the learned potential PET-MAD, search for a special quasirandom structure, and its relaxation to start DFT from (96 atoms): 63 s on 4 vCPUs (AMD EPYC).", "r²SCAN+rVV10+SOC single point with band energies, 2 runs (8 atoms, 12 k-points, bands at 3 k-points): 5 to 8 s each on 4 vCPUs (AMD EPYC).", "HSE06 single point with unfolded bands (96 atoms, 1 k-point, bands at 3 k-points): 28 min on 32 vCPUs (AMD EPYC).", "Together these used 17 vCPU-hours.", "Its runs, timed or not, include those on its pure end members."]}}